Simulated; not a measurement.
{"formula": "Ni2Ge", "space_group": "Pnma", "property": "surface energy and work function", "of": {"face": "(1 0 1)", "termination": "Ge, with Ni at 0.27 Å and 2 Ni at 0.67 Å beneath it as cut"}, "method": {"name": "r²SCAN on a slab", "program": "dft", "known_error": "In our r²SCAN tests, work functions were 0.2 eV too low on average and up to 0.7 (37 faces of 16 crystals), and five elements' mean surface energies within 21% of measurement; compounds' are untested."}, "notes": ["The slab has no spin, so any moment that Ni would take up at the face is left out.", "The surface stress is rough: in our test on one face of a metal, it went from 0.8 to 1.9 N/m with the mesh and the thickness.", "The cut breaks 36.0 Ni–Ge (2.35 to 2.79 Å) and 24.0 Ni–Ni (2.61 to 2.70 Å) bonds per nm², for the two new faces together.", "The slab is bare and stoichiometric. A learned potential (PET-OMat) chose its cut and starting positions, from which r²SCAN relaxed it. A reconstruction may have been missed, and no other thickness was tried."], "values": {"surface_energy_J_per_m2": 1.54, "work_function_eV": 4.84, "tensile_surface_stress_averaged_over_directions_N_per_m": 2.8, "outer_atoms_move_out_from_slab_middle_A": {"Ge": -0.09}}, "structure": {"cell": {"a": 5.096, "b": 3.788, "c": 7.183}, "sites": [["Ni", "4c", 0.0437, 0.25, 0.2072], ["Ni", "4c", 0.171, 0.25, 0.5604], ["Ge", "4c", 0.2124, 0.25, 0.8867]], "relaxed_in": "r²SCAN", "starting_structure": "a calculated one from the Materials Project", "slab": {"atoms": 36, "thickness_A": 12.5, "surface_cell": {"a": 3.79, "b": 8.81, "gamma": 90.0}}}, "ground_state": {"method": "r²SCAN", "program": "dft", "energy_above_hull_meV_per_atom": 3, "magnetic_order": "none"}, "run_times": {"this_property": ["The learned potential PET-OMat, first guess at the structure, which DFT may not use (12 atoms): 7 s on 4 vCPUs (Intel Xeon).", "The learned potential PET-OMat, screening and relaxations of candidate slabs, 3 runs (at most 112 atoms): from 54 s (1 face) to 4.3 min (14 faces) on 16 vCPUs (AMD EPYC), summing to 6.5 min.", "r²SCAN relaxation in a fixed cell, 4 runs (cell with vacuum): from 26 s (24 atoms, 80 k-points, 4 steps) to 64 s (36 atoms, 60 k-points, 5 steps) on 16 vCPUs (AMD EPYC), summing to 3.3 min.", "r²SCAN single point, 7 runs: from 23 s (12 atoms, 1,560 k-points) to 65 s (24 atoms, 165 k-points, cell with vacuum) on 16 vCPUs (AMD EPYC), summing to 4.8 min.", "Together these used 3.9 vCPU-hours.", "These runs were for 4 cuts of its faces together."]}}